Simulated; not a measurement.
{"material": "amorphous Al₀.₈Si₀.₂O₀.₃₆N₀.₈₃ on GaN", "family": "amorphous insulators on GaN and silicon carbide", "design": {"channel": "GaN", "host": "Al", "guest": "Si", "share": 0.2, "nitrogen": 0.7}, "what": "one periodic stack of amorphous Al₀.₈Si₀.₂O₀.₃₆N₀.₈₃ and GaN(0001), with two interfaces", "formula": "Al53Ga120H18N179O26Si13", "method": "Quenched from the melt with the learned potential PET-MAD, and partly relaxed in r²SCAN with the channel's inner planes held. The barriers use this stack's line-up, HSE06 edges for the channel, and dielectric-dependent PBE0 edges for the vibrating glass. The channel is two mirrored halves, whose backs are capped with hydrogen and face each other across a gap.", "check_against_measurements": {"summary": "Barriers for holes were compared with 18 photoemission values from three groups, mostly of simple oxides on GaN. A change of insulator within one group's values was 0.63 eV off, against 1.03 eV for predicting no change, but among the metal oxides alone it was hardly better than predicting no change. Barriers for electrons failed the same check (1.6 eV off, no better than no change), and oxynitrides, the interface's own dipole and the other properties are unchecked.", "properties": {"barrier for holes": {"bar": "missed, with an error in a change of 0.63 eV, where 0.5 was allowed and predicting no change gives 1.03", "least_change_taken_as_resolved": "0.65 eV"}}, "failed": {"barrier for electrons": "an error in a change of 1.63 eV, against a bar of 0.50 and 1.60 for predicting no change"}}, "known_limit": "Against 12 measured cases on GaN and SiC, ten of this method's conduction edges were within about 0.8 eV, as often high as low. MgO's was about 3 eV too low, and that of an oxide of Al and Ti 1.5 eV too high. So a change in the barrier for electrons between insulators was no better than predicting none.", "caveats": ["By our own rule, a cell is partly crystallised if its cations' strongest Bragg peak is over half a perfect crystal's. Glassy ones have 0.15 to 0.4 of it, and some lie between.", "The hybrid's gaps of these glasses can miss those of real films by about 2 eV either way. Silica's is 9.9 eV against a measured 8.9 (Afanas'ev and Stesmans, 2000), and MgO's barriers on GaN are 2.3 eV for holes and 0.1 for electrons, against a measured 1.2 and 2.8 (Supardan and colleagues, 2019)."], "quench_ps": 13.8, "partly_crystallised": false, "strongest_bragg_peak_of_the_cations": 0.317, "barriers_ev": {"electrons": 2.202, "holes": -0.796}, "r2scan_gap_at_one_k_point_ev": 0.686, "largest_force_left_ev_angstrom": 0.1, "structure_from_learned_potential": {"lattice_angstrom": [[9.567, 5.524, 0.0], [-9.567, 5.524, 0.0], [0.0, 0.0, 46.823]], "sites_fractional": [["Ga", 0.0012, 0.4952, 0.5983], ["Ga", 0.1688, 0.8295, 0.5998], ["Ga", 0.0029, 0.9926, 0.5997], ["Ga", 0.1737, 0.3352, 0.5971], ["Ga", 0.3401, 0.6662, 0.6003], ["Ga", 0.337, 0.1634, 0.5971], ["Ga", 0.5021, 0.4926, 0.5993], ["Ga", 0.6715, 0.8273, 0.6024], ["Ga", 0.5043, 0.9974, 0.5959], ["Ga", 0.6704, 0.3304, 0.5985], ["Ga", 0.8365, 0.6629, 0.6017], ["Ga", 0.8407, 0.1578, 0.5986], ["N", 0.1697, 0.6628, 0.5864], ["N", 0.3361, 0.9961, 0.5845], ["N", 0.1688, 0.163, 0.5855], ["N", 0.34, 0.4995, 0.5846], ["N", 0.5075, 0.8321, 0.586], ["N", 0.5035, 0.3286, 0.5847], ["N", 0.6687, 0.66, 0.5867], ["N", 0.8366, 0.9919, 0.5851], ["N", 0.6743, 0.1647, 0.5856], ["N", 0.8357, 0.4979, 0.5856], ["N", 0.0009, 0.8267, 0.5857], ["N", 0.0029, 0.3295, 0.5851], ["Ga", 0.1675, 0.6664, 0.5442], ["Ga", 0.3329, 0.9991, 0.543], ["Ga", 0.1661, 0.1656, 0.5435], ["Ga", 0.3347, 0.5005, 0.5434], ["Ga", 0.5015, 0.8322, 0.544], ["Ga", 0.5006, 0.3335, 0.5432], ["Ga", 0.6673, 0.6663, 0.5447], ["Ga", 0.8332, 0.9982, 0.5438], ["Ga", 0.6682, 0.167, 0.5434], ["Ga", 0.8337, 0.5008, 0.5438], ["Ga", 0.9997, 0.8322, 0.5441], ["Ga", 0.0, 0.3328, 0.5434], ["N", 0.0, 0.5, 0.5301], ["N", 0.1667, 0.8333, 0.5301], ["N", 0.0, 0.0, 0.5301], ["N", 0.1667, 0.3333, 0.5301], ["N", 0.3333, 0.6667, 0.5301], ["N", 0.3333, 0.1667, 0.5301], ["N", 0.5, 0.5, 0.5301], ["N", 0.6667, 0.8333, 0.5301], ["N", 0.5, 0.0, 0.5301], ["N", 0.6667, 0.3333, 0.5301], ["N", 0.8333, 0.6667, 0.5301], ["N", 0.8333, 0.1667, 0.5301], ["Ga", 0.0, 0.5, 0.4883], ["Ga", 0.1667, 0.8333, 0.4883], ["Ga", 0.0, 0.0, 0.4883], ["Ga", 0.1667, 0.3333, 0.4883], ["Ga", 0.3333, 0.6667, 0.4883], ["Ga", 0.3333, 0.1667, 0.4883], ["Ga", 0.5, 0.5, 0.4883], ["Ga", 0.6667, 0.8333, 0.4883], ["Ga", 0.5, 0.0, 0.4883], ["Ga", 0.6667, 0.3333, 0.4883], ["Ga", 0.8333, 0.6667, 0.4883], ["Ga", 0.8333, 0.1667, 0.4883], ["N", 0.1667, 0.6667, 0.4746], ["N", 0.3333, 1.0, 0.4746], ["N", 0.1667, 0.1667, 0.4746], ["N", 0.3333, 0.5, 0.4746], ["N", 0.5, 0.8333, 0.4746], ["N", 0.5, 0.3333, 0.4746], ["N", 0.6667, 0.6667, 0.4746], ["N", 0.8333, 1.0, 0.4746], ["N", 0.6667, 0.1667, 0.4746], ["N", 0.8333, 0.5, 0.4746], ["N", 0.0, 0.8333, 0.4746], ["N", 1.0, 0.3333, 0.4746], ["Ga", 0.1667, 0.6667, 0.4328], ["Ga", 0.3333, 1.0, 0.4328], ["Ga", 0.1667, 0.1667, 0.4328], ["Ga", 0.3333, 0.5, 0.4328], ["Ga", 0.5, 0.8333, 0.4328], ["Ga", 0.5, 0.3333, 0.4328], ["Ga", 0.6667, 0.6667, 0.4328], ["Ga", 0.8333, 1.0, 0.4328], ["Ga", 0.6667, 0.1667, 0.4328], ["Ga", 0.8333, 0.5, 0.4328], ["Ga", 0.0, 0.8333, 0.4328], ["Ga", 1.0, 0.3333, 0.4328], ["N", 0.0, 0.5, 0.4192], ["N", 0.1667, 0.8333, 0.4192], ["N", 0.0, 0.0, 0.4192], ["N", 0.1667, 0.3333, 0.4192], ["N", 0.3333, 0.6667, 0.4192], ["N", 0.3333, 0.1667, 0.4192], ["N", 0.5, 0.5, 0.4192], ["N", 0.6667, 0.8333, 0.4192], ["N", 0.5, 0.0, 0.4192], ["N", 0.6667, 0.3333, 0.4192], ["N", 0.8333, 0.6667, 0.4192], ["N", 0.8333, 0.1667, 0.4192], ["Ga", 0.0, 0.5, 0.3774], ["Ga", 0.1667, 0.8333, 0.3774], ["Ga", 0.0, 0.0, 0.3774], ["Ga", 0.1667, 0.3333, 0.3774], ["Ga", 0.3333, 0.6667, 0.3774], ["Ga", 0.3333, 0.1667, 0.3774], ["Ga", 0.5, 0.5, 0.3774], ["Ga", 0.6667, 0.8333, 0.3774], ["Ga", 0.5, 0.0, 0.3774], ["Ga", 0.6667, 0.3333, 0.3774], ["Ga", 0.8333, 0.6667, 0.3774], ["Ga", 0.8333, 0.1667, 0.3774], ["N", 0.1667, 0.6667, 0.3637], ["N", 0.3333, 1.0, 0.3637], ["N", 0.1667, 0.1667, 0.3637], ["N", 0.3333, 0.5, 0.3637], ["N", 0.5, 0.8333, 0.3637], ["N", 0.5, 0.3333, 0.3637], ["N", 0.6667, 0.6667, 0.3637], ["N", 0.8333, 1.0, 0.3637], ["N", 0.6667, 0.1667, 0.3637], ["N", 0.8333, 0.5, 0.3637], ["N", 0.0, 0.8333, 0.3637], ["N", 1.0, 0.3333, 0.3637], ["H", 0.3333, 1.0, 0.3419], ["H", 0.1667, 0.1667, 0.3419], ["H", 0.3333, 0.5, 0.3419], ["H", 0.5, 0.8333, 0.3419], ["H", 0.6667, 0.6667, 0.3419], ["H", 0.6667, 0.1667, 0.3419], ["H", 0.8333, 0.5, 0.3419], ["H", 0.0, 0.8333, 0.3419], ["H", 1.0, 0.3333, 0.3419], ["Ga", 0.9951, 0.4976, 0.0019], ["Ga", 0.1638, 0.8339, 0.0002], ["Ga", 0.9988, 0.9985, 0.9998], ["Ga", 0.1627, 0.3322, 0.0019], ["Ga", 0.3325, 0.6685, 0.0021], ["Ga", 0.334, 0.1688, 0.9917], ["Ga", 0.5012, 0.5019, 0.0029], ["Ga", 0.6671, 0.8364, 0.0015], ["Ga", 0.4966, 0.0025, 0.9968], ["Ga", 0.6659, 0.3335, 0.9988], ["Ga", 0.8296, 0.6642, 0.0016], ["Ga", 0.8306, 0.1626, 0.0029], ["N", 0.1654, 0.6665, 0.0139], ["N", 0.3318, 0.0042, 0.0117], ["N", 0.1697, 0.1673, 0.0112], ["N", 0.3309, 0.5002, 0.0137], ["N", 0.4985, 0.8362, 0.0129], ["N", 0.4946, 0.3305, 0.012], ["N", 0.6657, 0.6693, 0.0151], ["N", 0.8331, 0.9989, 0.0151], ["N", 0.6632, 0.1633, 0.0132], ["N", 0.8307, 0.4991, 0.0149], ["N", 0.9978, 0.8317, 0.0144], ["N", 0.9968, 0.3313, 0.0149], ["Ga", 0.1663, 0.6672, 0.0559], ["Ga", 0.3337, 0.0018, 0.054], ["Ga", 0.1686, 0.166, 0.0543], ["Ga", 0.3331, 0.5, 0.0562], ["Ga", 0.5003, 0.8351, 0.0554], ["Ga", 0.4984, 0.3309, 0.0545], ["Ga", 0.6673, 0.6674, 0.0565], ["Ga", 0.834, 0.9998, 0.0563], ["Ga", 0.6654, 0.166, 0.0552], ["Ga", 0.8324, 0.4995, 0.056], ["Ga", 0.9999, 0.8331, 0.0557], ["Ga", 0.9996, 0.3331, 0.0565], ["N", 0.0, 0.5, 0.0691], ["N", 0.1667, 0.8333, 0.0691], ["N", 0.0, 0.0, 0.0691], ["N", 0.1667, 0.3333, 0.0691], ["N", 0.3333, 0.6667, 0.0691], ["N", 0.3333, 0.1667, 0.0691], ["N", 0.5, 0.5, 0.0691], ["N", 0.6667, 0.8333, 0.0691], ["N", 0.5, 0.0, 0.0691], ["N", 0.6667, 0.3333, 0.0691], ["N", 0.8333, 0.6667, 0.0691], ["N", 0.8333, 0.1667, 0.0691], ["Ga", 0.0, 0.5, 0.1109], ["Ga", 0.1667, 0.8333, 0.1109], ["Ga", 0.0, 0.0, 0.1109], ["Ga", 0.1667, 0.3333, 0.1109], ["Ga", 0.3333, 0.6667, 0.1109], ["Ga", 0.3333, 0.1667, 0.1109], ["Ga", 0.5, 0.5, 0.1109], ["Ga", 0.6667, 0.8333, 0.1109], ["Ga", 0.5, 0.0, 0.1109], ["Ga", 0.6667, 0.3333, 0.1109], ["Ga", 0.8333, 0.6667, 0.1109], ["Ga", 0.8333, 0.1667, 0.1109], ["N", 0.1667, 0.6667, 0.1246], ["N", 0.3333, 1.0, 0.1246], ["N", 0.1667, 0.1667, 0.1246], ["N", 0.3333, 0.5, 0.1246], ["N", 0.5, 0.8333, 0.1246], ["N", 0.5, 0.3333, 0.1246], ["N", 0.6667, 0.6667, 0.1246], ["N", 0.8333, 1.0, 0.1246], ["N", 0.6667, 0.1667, 0.1246], ["N", 0.8333, 0.5, 0.1246], ["N", 0.0, 0.8333, 0.1246], ["N", 1.0, 0.3333, 0.1246], ["Ga", 0.1667, 0.6667, 0.1664], ["Ga", 0.3333, 1.0, 0.1664], ["Ga", 0.1667, 0.1667, 0.1664], ["Ga", 0.3333, 0.5, 0.1664], ["Ga", 0.5, 0.8333, 0.1664], ["Ga", 0.5, 0.3333, 0.1664], ["Ga", 0.6667, 0.6667, 0.1664], ["Ga", 0.8333, 1.0, 0.1664], ["Ga", 0.6667, 0.1667, 0.1664], ["Ga", 0.8333, 0.5, 0.1664], ["Ga", 0.0, 0.8333, 0.1664], ["Ga", 1.0, 0.3333, 0.1664], ["N", 0.0, 0.5, 0.1801], ["N", 0.1667, 0.8333, 0.1801], ["N", 0.0, 0.0, 0.1801], ["N", 0.1667, 0.3333, 0.1801], ["N", 0.3333, 0.6667, 0.1801], ["N", 0.3333, 0.1667, 0.1801], ["N", 0.5, 0.5, 0.1801], ["N", 0.6667, 0.8333, 0.1801], ["N", 0.5, 0.0, 0.1801], ["N", 0.6667, 0.3333, 0.1801], ["N", 0.8333, 0.6667, 0.1801], ["N", 0.8333, 0.1667, 0.1801], ["Ga", 0.0, 0.5, 0.2219], ["Ga", 0.1667, 0.8333, 0.2219], ["Ga", 0.0, 0.0, 0.2219], ["Ga", 0.1667, 0.3333, 0.2219], ["Ga", 0.3333, 0.6667, 0.2219], ["Ga", 0.3333, 0.1667, 0.2219], ["Ga", 0.5, 0.5, 0.2219], ["Ga", 0.6667, 0.8333, 0.2219], ["Ga", 0.5, 0.0, 0.2219], ["Ga", 0.6667, 0.3333, 0.2219], ["Ga", 0.8333, 0.6667, 0.2219], ["Ga", 0.8333, 0.1667, 0.2219], ["N", 0.1667, 0.6667, 0.2355], ["N", 0.3333, 1.0, 0.2355], ["N", 0.1667, 0.1667, 0.2355], ["N", 0.3333, 0.5, 0.2355], ["N", 0.5, 0.8333, 0.2355], ["N", 0.5, 0.3333, 0.2355], ["N", 0.6667, 0.6667, 0.2355], ["N", 0.8333, 1.0, 0.2355], ["N", 0.6667, 0.1667, 0.2355], ["N", 0.8333, 0.5, 0.2355], ["N", 0.0, 0.8333, 0.2355], ["N", 1.0, 0.3333, 0.2355], ["H", 0.3333, 1.0, 0.2573], ["H", 0.1667, 0.1667, 0.2573], ["H", 0.3333, 0.5, 0.2573], ["H", 0.5, 0.8333, 0.2573], ["H", 0.6667, 0.6667, 0.2573], ["H", 0.6667, 0.1667, 0.2573], ["H", 0.8333, 0.5, 0.2573], ["H", 0.0, 0.8333, 0.2573], ["H", 1.0, 0.3333, 0.2573], ["Al", 0.8698, 0.8545, 0.8864], ["O", 0.5067, 0.5579, 0.9635], ["N", 0.1741, 0.4637, 0.7398], ["Al", 0.3517, 0.5607, 0.76], ["Al", 0.235, 0.4154, 0.8761], ["O", 0.1896, 0.2269, 0.6867], ["Al", 0.9727, 0.7169, 0.7371], ["Al", 0.7541, 0.3672, 0.7602], ["N", 0.4986, 0.0346, 0.858], ["Al", 0.128, 0.2969, 0.7163], ["O", 0.3641, 0.9894, 0.6828], ["Al", 0.3025, 0.97, 0.9415], ["N", 0.1142, 0.4724, 0.8621], ["N", 0.7011, 0.1493, 0.6911], ["Al", 0.1356, 0.625, 0.8429], ["Al", 0.3949, 0.7355, 0.6749], ["N", 0.21, 0.049, 0.7203], ["N", 0.2375, 0.9828, 0.841], ["Al", 0.6622, 0.8974, 0.8831], ["O", 0.3035, 0.928, 0.9045], ["N", 0.3443, 0.1626, 0.6404], ["N", 0.0268, 0.7033, 0.8555], ["N", 0.3652, 0.9583, 0.7949], ["Al", 0.2728, 0.2496, 0.9138], ["N", 0.9212, 0.5425, 0.7635], ["Al", 0.3726, 0.9241, 0.832], ["N", 0.4817, 0.9939, 0.9552], ["N", 0.8927, 0.8336, 0.7487], ["Al", 0.8239, 0.4858, 0.9446], ["Al", 0.1531, 0.6546, 0.9467], ["Al", 0.7493, 0.7099, 0.8224], ["N", 0.3315, 0.1902, 0.8834], ["N", 0.8434, 0.1441, 0.6406], ["N", 0.9516, 0.8037, 0.8095], ["Al", 0.1557, 0.1262, 0.8604], ["Al", 0.3707, 0.3963, 0.8198], ["Si", 0.0578, 0.8598, 0.8415], ["Si", 0.3386, 0.9998, 0.6489], ["Al", 0.3563, 0.0478, 0.8755], ["N", 0.8161, 0.4442, 0.6947], ["Si", 0.5038, 0.3116, 0.6534], ["Si", 0.6519, 0.1582, 0.8702], ["Al", 0.008, 0.3248, 0.6523], ["Al", 0.3137, 0.1293, 0.8116], ["Al", 0.6924, 0.789, 0.7549], ["Al", 0.6517, 0.4372, 0.7065], ["Si", 0.8524, 0.9821, 0.6544], ["N", 0.1507, 0.6505, 0.9082], ["N", 0.4727, 0.2938, 0.8263], ["N", 0.3477, 0.542, 0.6869], ["N", 0.7008, 0.7582, 0.8629], ["N", 0.8467, 0.6537, 0.6438], ["N", 0.5132, 0.675, 0.7366], ["Al", 0.432, 0.8166, 0.7308], ["O", 0.0034, 0.2848, 0.7826], ["O", 0.35, 0.7232, 0.7657], ["Si", 0.843, 0.987, 0.9461], ["N", 0.9736, 0.9711, 0.9602], ["Al", 0.4539, 0.3657, 0.7606], ["Al", 0.211, 0.872, 0.7097], ["N", 0.3796, 0.3833, 0.7267], ["Al", 0.182, 0.5435, 0.7048], ["Al", 0.0131, 0.4235, 0.7596], ["Al", 0.514, 0.8529, 0.9411], ["O", 0.3087, 0.7633, 0.8519], ["O", 0.4984, 0.0236, 0.6373], ["O", 0.5402, 0.8621, 0.6952], ["Al", 0.0191, 0.4638, 0.8943], ["N", 0.7358, 0.3228, 0.8548], ["Al", 0.5527, 0.1906, 0.9391], ["N", 0.2697, 0.7335, 0.7031], ["N", 0.6743, 0.8425, 0.9591], ["O", 0.9651, 0.453, 0.6384], ["Si", 0.8483, 0.3127, 0.7042], ["Si", 0.9566, 0.9108, 0.7818], ["Al", 0.0071, 0.6851, 0.8934], ["Al", 0.6792, 0.1558, 0.6515], ["N", 0.8088, 0.6551, 0.96], ["N", 0.9934, 0.484, 0.9607], ["N", 0.7103, 0.829, 0.642], ["N", 0.391, 0.4561, 0.7841], ["O", 0.7259, 0.9684, 0.7436], ["N", 0.6234, 0.2233, 0.9026], ["Al", 0.518, 0.1065, 0.7037], ["N", 0.629, 0.5819, 0.694], ["Al", 0.8769, 0.1329, 0.7573], ["Al", 0.3351, 0.5089, 0.9456], ["N", 0.1159, 0.2227, 0.8875], ["Si", 0.9918, 0.3279, 0.9486], ["Al", 0.9996, 0.9701, 0.7157], ["N", 0.1822, 0.3429, 0.6388], ["Al", 0.929, 0.1577, 0.8928], ["O", 0.7568, 0.0871, 0.8721], ["N", 0.4896, 0.4651, 0.6422], ["O", 0.9101, 0.0315, 0.7884], ["Al", 0.9809, 0.8184, 0.9478], ["Al", 0.7143, 0.9873, 0.7048], ["Al", 0.2435, 0.015, 0.7562], ["O", 0.6256, 0.4031, 0.7445], ["O", 0.1571, 0.3679, 0.9612], ["N", 0.9528, 0.3046, 0.915], ["N", 0.6651, 0.2469, 0.7891], ["N", 0.202, 0.2199, 0.8244], ["N", 0.1854, 0.8612, 0.6396], ["N", 0.3457, 0.1572, 0.9484], ["O", 0.652, 0.6625, 0.9155], ["N", 0.468, 0.0097, 0.7375], ["O", 0.6135, 0.4573, 0.8818], ["Al", 0.0772, 0.1864, 0.7966], ["Al", 0.3259, 0.7808, 0.8905], ["O", 0.1289, 0.0357, 0.7815], ["N", 0.4969, 0.8129, 0.9034], ["Al", 0.0151, 0.817, 0.6585], ["N", 0.8485, 0.2832, 0.7404], ["N", 0.1456, 0.8147, 0.9589], ["O", 0.3274, 0.6673, 0.9582], ["Si", 0.7169, 0.3893, 0.8866], ["Si", 0.3432, 0.495, 0.6512], ["N", 0.0201, 0.3594, 0.6912], ["Al", 0.9353, 0.6261, 0.7996], ["N", 0.1547, 0.8202, 0.7507], ["Si", 0.4761, 0.5489, 0.7105], ["Si", 0.6645, 0.6735, 0.9489], ["O", 0.8785, 0.1574, 0.9622], ["O", 0.9634, 0.8004, 0.9104], ["Al", 0.1734, 0.1719, 0.6511], ["O", 0.1173, 0.6548, 0.8054], ["N", 0.8651, 0.5056, 0.9049], ["N", 0.6609, 0.3213, 0.6404], ["N", 0.8289, 0.9756, 0.9099], ["O", 0.6933, 0.7539, 0.7915], ["O", 0.0174, 0.1409, 0.7352], ["O", 0.7601, 0.5408, 0.816], ["N", 0.3434, 0.4461, 0.9118], ["N", 0.0131, 0.0001, 0.6418], ["N", 0.3635, 0.6505, 0.6391], ["Al", 0.6596, 0.3442, 0.8204], ["Al", 0.5106, 0.0967, 0.7734], ["Al", 0.6855, 0.661, 0.6585], ["Al", 0.242, 0.7822, 0.7792], ["Al", 0.8348, 0.4842, 0.6559], ["O", 0.3867, 0.1821, 0.7719], ["N", 0.8641, 0.9796, 0.6904], ["N", 0.0204, 0.8052, 0.6981], ["N", 0.6775, 0.3356, 0.9598], ["Al", 0.3263, 0.2229, 0.7065], ["N", 0.5015, 0.2691, 0.6896], ["Al", 0.5542, 0.5925, 0.8829], ["N", 0.4061, 0.4767, 0.8563], ["N", 0.0012, 0.9522, 0.8604], ["Al", 0.458, 0.3387, 0.8631]]}, "structure_after_r2scan": {"lattice_angstrom": [[9.567, 5.524, 0.0], [-9.567, 5.524, 0.0], [0.0, 0.0, 46.823]], "sites_fractional": [["Ga", 0.9995, 0.498, 0.5985], ["Ga", 0.1676, 0.8335, 0.6003], ["Ga", 0.0022, 0.9968, 0.6002], ["Ga", 0.1723, 0.339, 0.5975], ["Ga", 0.3394, 0.67, 0.6005], ["Ga", 0.3357, 0.1667, 0.5975], ["Ga", 0.5, 0.496, 0.5996], ["Ga", 0.6714, 0.8311, 0.6023], ["Ga", 0.5027, 0.0008, 0.5965], ["Ga", 0.6687, 0.334, 0.5988], ["Ga", 0.8354, 0.6665, 0.6018], ["Ga", 0.8393, 0.1615, 0.599], ["N", 0.1683, 0.666, 0.5866], ["N", 0.3352, 0.9998, 0.5846], ["N", 0.1684, 0.1669, 0.5856], ["N", 0.3388, 0.5029, 0.5846], ["N", 0.5068, 0.8361, 0.586], ["N", 0.502, 0.3319, 0.5848], ["N", 0.6673, 0.6629, 0.5867], ["N", 0.8364, 0.9962, 0.5852], ["N", 0.6728, 0.168, 0.5858], ["N", 0.8346, 0.501, 0.5856], ["N", 0.0001, 0.8307, 0.5859], ["N", 0.0016, 0.3326, 0.5851], ["Ga", 0.1673, 0.6668, 0.5445], ["Ga", 0.3329, 0.9995, 0.5433], ["Ga", 0.1661, 0.1661, 0.5438], ["Ga", 0.3347, 0.5008, 0.5436], ["Ga", 0.5016, 0.833, 0.5442], ["Ga", 0.5004, 0.3338, 0.5434], ["Ga", 0.6671, 0.6665, 0.5448], ["Ga", 0.8334, 0.9987, 0.5441], ["Ga", 0.6681, 0.1673, 0.5437], ["Ga", 0.8336, 0.5011, 0.544], ["Ga", 0.9994, 0.8326, 0.5444], ["Ga", 0.9999, 0.3331, 0.5436], ["N", 0.0, 0.5, 0.5301], ["N", 0.1667, 0.8333, 0.5301], ["N", 0.0, 0.0, 0.5301], ["N", 0.1667, 0.3333, 0.5301], ["N", 0.3333, 0.6667, 0.5301], ["N", 0.3333, 0.1667, 0.5301], ["N", 0.5, 0.5, 0.5301], ["N", 0.6667, 0.8333, 0.5301], ["N", 0.5, 0.0, 0.5301], ["N", 0.6667, 0.3333, 0.5301], ["N", 0.8333, 0.6667, 0.5301], ["N", 0.8333, 0.1667, 0.5301], ["Ga", 0.0, 0.5, 0.4883], ["Ga", 0.1667, 0.8333, 0.4883], ["Ga", 0.0, 0.0, 0.4883], ["Ga", 0.1667, 0.3333, 0.4883], ["Ga", 0.3333, 0.6667, 0.4883], ["Ga", 0.3333, 0.1667, 0.4883], ["Ga", 0.5, 0.5, 0.4883], ["Ga", 0.6667, 0.8333, 0.4883], ["Ga", 0.5, 0.0, 0.4883], ["Ga", 0.6667, 0.3333, 0.4883], ["Ga", 0.8333, 0.6667, 0.4883], ["Ga", 0.8333, 0.1667, 0.4883], ["N", 0.1667, 0.6667, 0.4746], ["N", 0.3333, 1.0, 0.4746], ["N", 0.1667, 0.1667, 0.4746], ["N", 0.3333, 0.5, 0.4746], ["N", 0.5, 0.8333, 0.4746], ["N", 0.5, 0.3333, 0.4746], ["N", 0.6667, 0.6667, 0.4746], ["N", 0.8333, 1.0, 0.4746], ["N", 0.6667, 0.1667, 0.4746], ["N", 0.8333, 0.5, 0.4746], ["N", 0.0, 0.8333, 0.4746], ["N", 1.0, 0.3333, 0.4746], ["Ga", 0.1667, 0.6667, 0.4328], ["Ga", 0.3333, 1.0, 0.4328], ["Ga", 0.1667, 0.1667, 0.4328], ["Ga", 0.3333, 0.5, 0.4328], ["Ga", 0.5, 0.8333, 0.4328], ["Ga", 0.5, 0.3333, 0.4328], ["Ga", 0.6667, 0.6667, 0.4328], ["Ga", 0.8333, 1.0, 0.4328], ["Ga", 0.6667, 0.1667, 0.4328], ["Ga", 0.8333, 0.5, 0.4328], ["Ga", 0.0, 0.8333, 0.4328], ["Ga", 1.0, 0.3333, 0.4328], ["N", 0.0, 0.5, 0.4192], ["N", 0.1667, 0.8333, 0.4192], ["N", 0.0, 0.0, 0.4192], ["N", 0.1667, 0.3333, 0.4192], ["N", 0.3333, 0.6667, 0.4192], ["N", 0.3333, 0.1667, 0.4192], ["N", 0.5, 0.5, 0.4192], ["N", 0.6667, 0.8333, 0.4192], ["N", 0.5, 0.0, 0.4192], ["N", 0.6667, 0.3333, 0.4192], ["N", 0.8333, 0.6667, 0.4192], ["N", 0.8333, 0.1667, 0.4192], ["Ga", 0.0, 0.5, 0.3774], ["Ga", 0.1667, 0.8333, 0.3774], ["Ga", 0.0, 0.0, 0.3774], ["Ga", 0.1667, 0.3333, 0.3774], ["Ga", 0.3333, 0.6667, 0.3774], ["Ga", 0.3333, 0.1667, 0.3774], ["Ga", 0.5, 0.5, 0.3774], ["Ga", 0.6667, 0.8333, 0.3774], ["Ga", 0.5, 0.0, 0.3774], ["Ga", 0.6667, 0.3333, 0.3774], ["Ga", 0.8333, 0.6667, 0.3774], ["Ga", 0.8333, 0.1667, 0.3774], ["N", 0.1667, 0.6667, 0.3637], ["N", 0.3333, 1.0, 0.3637], ["N", 0.1667, 0.1667, 0.3637], ["N", 0.3333, 0.5, 0.3637], ["N", 0.5, 0.8333, 0.3637], ["N", 0.5, 0.3333, 0.3637], ["N", 0.6667, 0.6667, 0.3637], ["N", 0.8333, 1.0, 0.3637], ["N", 0.6667, 0.1667, 0.3637], ["N", 0.8333, 0.5, 0.3637], ["N", 0.0, 0.8333, 0.3637], ["N", 1.0, 0.3333, 0.3637], ["H", 0.3333, 1.0, 0.3419], ["H", 0.1667, 0.1667, 0.3419], ["H", 0.3333, 0.5, 0.3419], ["H", 0.5, 0.8333, 0.3419], ["H", 0.6667, 0.6667, 0.3419], ["H", 0.6667, 0.1667, 0.3419], ["H", 0.8333, 0.5, 0.3419], ["H", 0.0, 0.8333, 0.3419], ["H", 1.0, 0.3333, 0.3419], ["Ga", 0.9945, 0.4989, 0.0016], ["Ga", 0.1628, 0.835, 0.0002], ["Ga", 0.9981, 1.0, 0.9995], ["Ga", 0.1617, 0.3324, 0.0016], ["Ga", 0.3311, 0.6692, 0.0015], ["Ga", 0.3351, 0.1686, 0.9922], ["Ga", 0.5002, 0.5028, 0.0026], ["Ga", 0.6662, 0.8373, 0.0012], ["Ga", 0.4957, 0.0027, 0.9968], ["Ga", 0.6655, 0.3352, 0.9988], ["Ga", 0.8283, 0.6651, 0.0013], ["Ga", 0.83, 0.1639, 0.0027], ["N", 0.1647, 0.6672, 0.0139], ["N", 0.3312, 0.0034, 0.0123], ["N", 0.169, 0.1681, 0.0115], ["N", 0.3298, 0.5009, 0.0136], ["N", 0.4974, 0.8359, 0.0129], ["N", 0.4948, 0.3326, 0.0125], ["N", 0.6647, 0.6702, 0.015], ["N", 0.8323, 0.0001, 0.0151], ["N", 0.663, 0.1643, 0.0132], ["N", 0.8307, 0.501, 0.0149], ["N", 0.9966, 0.8329, 0.0143], ["N", 0.9963, 0.3323, 0.0148], ["Ga", 0.1663, 0.6673, 0.0557], ["Ga", 0.3336, 0.0016, 0.0541], ["Ga", 0.1685, 0.1662, 0.0542], ["Ga", 0.3329, 0.5001, 0.0559], ["Ga", 0.5, 0.835, 0.0552], ["Ga", 0.4983, 0.3313, 0.0545], ["Ga", 0.6672, 0.6675, 0.0562], ["Ga", 0.8338, 0.9998, 0.0561], ["Ga", 0.6652, 0.1659, 0.055], ["Ga", 0.8324, 0.4998, 0.0559], ["Ga", 0.9997, 0.8332, 0.0555], ["Ga", 0.9994, 0.3332, 0.0563], ["N", 0.0, 0.5, 0.0691], ["N", 0.1667, 0.8333, 0.0691], ["N", 0.0, 0.0, 0.0691], ["N", 0.1667, 0.3333, 0.0691], ["N", 0.3333, 0.6667, 0.0691], ["N", 0.3333, 0.1667, 0.0691], ["N", 0.5, 0.5, 0.0691], ["N", 0.6667, 0.8333, 0.0691], ["N", 0.5, 0.0, 0.0691], ["N", 0.6667, 0.3333, 0.0691], ["N", 0.8333, 0.6667, 0.0691], ["N", 0.8333, 0.1667, 0.0691], ["Ga", 0.0, 0.5, 0.1109], ["Ga", 0.1667, 0.8333, 0.1109], ["Ga", 0.0, 0.0, 0.1109], ["Ga", 0.1667, 0.3333, 0.1109], ["Ga", 0.3333, 0.6667, 0.1109], ["Ga", 0.3333, 0.1667, 0.1109], ["Ga", 0.5, 0.5, 0.1109], ["Ga", 0.6667, 0.8333, 0.1109], ["Ga", 0.5, 0.0, 0.1109], ["Ga", 0.6667, 0.3333, 0.1109], ["Ga", 0.8333, 0.6667, 0.1109], ["Ga", 0.8333, 0.1667, 0.1109], ["N", 0.1667, 0.6667, 0.1246], ["N", 0.3333, 1.0, 0.1246], ["N", 0.1667, 0.1667, 0.1246], ["N", 0.3333, 0.5, 0.1246], ["N", 0.5, 0.8333, 0.1246], ["N", 0.5, 0.3333, 0.1246], ["N", 0.6667, 0.6667, 0.1246], ["N", 0.8333, 1.0, 0.1246], ["N", 0.6667, 0.1667, 0.1246], ["N", 0.8333, 0.5, 0.1246], ["N", 0.0, 0.8333, 0.1246], ["N", 1.0, 0.3333, 0.1246], ["Ga", 0.1667, 0.6667, 0.1664], ["Ga", 0.3333, 1.0, 0.1664], ["Ga", 0.1667, 0.1667, 0.1664], ["Ga", 0.3333, 0.5, 0.1664], ["Ga", 0.5, 0.8333, 0.1664], ["Ga", 0.5, 0.3333, 0.1664], ["Ga", 0.6667, 0.6667, 0.1664], ["Ga", 0.8333, 1.0, 0.1664], ["Ga", 0.6667, 0.1667, 0.1664], ["Ga", 0.8333, 0.5, 0.1664], ["Ga", 0.0, 0.8333, 0.1664], ["Ga", 1.0, 0.3333, 0.1664], ["N", 0.0, 0.5, 0.1801], ["N", 0.1667, 0.8333, 0.1801], ["N", 0.0, 0.0, 0.1801], ["N", 0.1667, 0.3333, 0.1801], ["N", 0.3333, 0.6667, 0.1801], ["N", 0.3333, 0.1667, 0.1801], ["N", 0.5, 0.5, 0.1801], ["N", 0.6667, 0.8333, 0.1801], ["N", 0.5, 0.0, 0.1801], ["N", 0.6667, 0.3333, 0.1801], ["N", 0.8333, 0.6667, 0.1801], ["N", 0.8333, 0.1667, 0.1801], ["Ga", 0.0, 0.5, 0.2219], ["Ga", 0.1667, 0.8333, 0.2219], ["Ga", 0.0, 0.0, 0.2219], ["Ga", 0.1667, 0.3333, 0.2219], ["Ga", 0.3333, 0.6667, 0.2219], ["Ga", 0.3333, 0.1667, 0.2219], ["Ga", 0.5, 0.5, 0.2219], ["Ga", 0.6667, 0.8333, 0.2219], ["Ga", 0.5, 0.0, 0.2219], ["Ga", 0.6667, 0.3333, 0.2219], ["Ga", 0.8333, 0.6667, 0.2219], ["Ga", 0.8333, 0.1667, 0.2219], ["N", 0.1667, 0.6667, 0.2355], ["N", 0.3333, 1.0, 0.2355], ["N", 0.1667, 0.1667, 0.2355], ["N", 0.3333, 0.5, 0.2355], ["N", 0.5, 0.8333, 0.2355], ["N", 0.5, 0.3333, 0.2355], ["N", 0.6667, 0.6667, 0.2355], ["N", 0.8333, 1.0, 0.2355], ["N", 0.6667, 0.1667, 0.2355], ["N", 0.8333, 0.5, 0.2355], ["N", 0.0, 0.8333, 0.2355], ["N", 1.0, 0.3333, 0.2355], ["H", 0.3333, 1.0, 0.2573], ["H", 0.1667, 0.1667, 0.2573], ["H", 0.3333, 0.5, 0.2573], ["H", 0.5, 0.8333, 0.2573], ["H", 0.6667, 0.6667, 0.2573], ["H", 0.6667, 0.1667, 0.2573], ["H", 0.8333, 0.5, 0.2573], ["H", 0.0, 0.8333, 0.2573], ["H", 1.0, 0.3333, 0.2573], ["Al", 0.8664, 0.8609, 0.8862], ["O", 0.5048, 0.5602, 0.9634], ["N", 0.1742, 0.4779, 0.7407], ["Al", 0.3509, 0.5756, 0.7613], ["Al", 0.2317, 0.4264, 0.8747], ["O", 0.1924, 0.2396, 0.6867], ["Al", 0.9686, 0.727, 0.738], ["Al", 0.7506, 0.3774, 0.7606], ["N", 0.4942, 0.0403, 0.8584], ["Al", 0.1396, 0.3129, 0.7182], ["O", 0.3627, 0.9993, 0.6833], ["Al", 0.302, 0.9724, 0.9422], ["N", 0.1081, 0.4794, 0.8615], ["N", 0.7016, 0.1597, 0.6916], ["Al", 0.1305, 0.6334, 0.8429], ["Al", 0.3923, 0.7422, 0.6755], ["N", 0.2056, 0.0562, 0.72], ["N", 0.233, 0.9901, 0.8419], ["Al", 0.6574, 0.9027, 0.8824], ["O", 0.3025, 0.9354, 0.9051], ["N", 0.3426, 0.1694, 0.6405], ["N", 0.0208, 0.7103, 0.8556], ["N", 0.3595, 0.972, 0.7953], ["Al", 0.2625, 0.2626, 0.9113], ["N", 0.9169, 0.5531, 0.7636], ["Al", 0.3675, 0.9329, 0.8323], ["N", 0.4808, 0.994, 0.9555], ["N", 0.8875, 0.8428, 0.7489], ["Al", 0.8224, 0.4876, 0.9444], ["Al", 0.1508, 0.6575, 0.9465], ["Al", 0.7459, 0.7186, 0.8229], ["N", 0.3279, 0.1978, 0.8836], ["N", 0.8414, 0.1504, 0.6408], ["N", 0.9476, 0.8125, 0.8099], ["Al", 0.1529, 0.1332, 0.8599], ["Al", 0.3684, 0.4031, 0.8195], ["Si", 0.0534, 0.8681, 0.8421], ["Si", 0.3366, 0.0067, 0.6496], ["Al", 0.3521, 0.055, 0.8759], ["N", 0.8137, 0.4517, 0.6946], ["Si", 0.5016, 0.3185, 0.6539], ["Si", 0.6472, 0.1642, 0.8705], ["Al", 0.0064, 0.3318, 0.6533], ["Al", 0.3103, 0.135, 0.8115], ["Al", 0.6897, 0.8003, 0.7553], ["Al", 0.6506, 0.4458, 0.7067], ["Si", 0.8503, 0.9888, 0.6548], ["N", 0.1469, 0.6566, 0.9081], ["N", 0.4689, 0.3004, 0.8261], ["N", 0.3451, 0.5508, 0.6873], ["N", 0.6973, 0.766, 0.863], ["N", 0.8447, 0.6593, 0.6437], ["N", 0.5105, 0.6859, 0.7369], ["Al", 0.4304, 0.8277, 0.7312], ["O", 0.0039, 0.2955, 0.7829], ["O", 0.3504, 0.7382, 0.7664], ["Si", 0.8422, 0.9917, 0.9459], ["N", 0.9726, 0.975, 0.9599], ["Al", 0.4488, 0.3737, 0.7609], ["Al", 0.2064, 0.8792, 0.7103], ["N", 0.3713, 0.3897, 0.7268], ["Al", 0.1781, 0.5538, 0.7057], ["Al", 0.012, 0.4348, 0.7604], ["Al", 0.5177, 0.86, 0.9403], ["O", 0.3033, 0.7712, 0.8519], ["O", 0.4959, 0.0308, 0.6374], ["O", 0.5394, 0.8717, 0.6948], ["Al", 0.016, 0.4691, 0.8941], ["N", 0.7304, 0.328, 0.8549], ["Al", 0.5478, 0.196, 0.9394], ["N", 0.268, 0.7437, 0.7032], ["N", 0.674, 0.8453, 0.959], ["O", 0.961, 0.4566, 0.6382], ["Si", 0.8495, 0.3236, 0.7049], ["Si", 0.9482, 0.9185, 0.7823], ["Al", 0.0026, 0.6898, 0.8934], ["Al", 0.6781, 0.1637, 0.6522], ["N", 0.8071, 0.6579, 0.9598], ["N", 0.9915, 0.4871, 0.9606], ["N", 0.7105, 0.8353, 0.6417], ["N", 0.3917, 0.4683, 0.7843], ["O", 0.7265, 0.9795, 0.7437], ["N", 0.6198, 0.2291, 0.903], ["Al", 0.5176, 0.1149, 0.7044], ["N", 0.6238, 0.5877, 0.6942], ["Al", 0.8771, 0.1452, 0.7576], ["Al", 0.3326, 0.5135, 0.9454], ["N", 0.1119, 0.2321, 0.8863], ["Si", 0.9907, 0.3318, 0.9484], ["Al", 0.9964, 0.9791, 0.7161], ["N", 0.1795, 0.3495, 0.6388], ["Al", 0.9256, 0.1641, 0.8923], ["O", 0.7522, 0.0927, 0.8723], ["N", 0.4862, 0.4704, 0.6421], ["O", 0.9046, 0.0415, 0.7888], ["Al", 0.9791, 0.8219, 0.9476], ["Al", 0.7121, 0.9967, 0.7053], ["Al", 0.2351, 0.0242, 0.7565], ["O", 0.6204, 0.4099, 0.7443], ["O", 0.1543, 0.369, 0.9613], ["N", 0.9504, 0.31, 0.915], ["N", 0.6611, 0.2562, 0.789], ["N", 0.1998, 0.2271, 0.8242], ["N", 0.1833, 0.8687, 0.6399], ["N", 0.3499, 0.1576, 0.9503], ["O", 0.6482, 0.6654, 0.9155], ["N", 0.4706, 0.0199, 0.7379], ["O", 0.6098, 0.4628, 0.8817], ["Al", 0.0738, 0.1933, 0.7967], ["Al", 0.3226, 0.7882, 0.8903], ["O", 0.121, 0.0444, 0.7816], ["N", 0.4932, 0.8169, 0.9031], ["Al", 0.0123, 0.8228, 0.6595], ["N", 0.8479, 0.295, 0.7409], ["N", 0.1428, 0.8166, 0.9591], ["O", 0.3214, 0.6667, 0.9587], ["Si", 0.7126, 0.3946, 0.8867], ["Si", 0.3404, 0.5015, 0.6518], ["N", 0.0212, 0.3714, 0.6918], ["Al", 0.9306, 0.635, 0.7999], ["N", 0.1514, 0.8304, 0.751], ["Si", 0.4727, 0.5577, 0.7112], ["Si", 0.6627, 0.676, 0.9487], ["O", 0.8763, 0.1595, 0.9622], ["O", 0.959, 0.8052, 0.9104], ["Al", 0.1711, 0.1791, 0.6518], ["O", 0.1133, 0.6646, 0.8055], ["N", 0.8622, 0.51, 0.9049], ["N", 0.6582, 0.328, 0.6404], ["N", 0.8264, 0.9819, 0.9099], ["O", 0.6943, 0.7683, 0.7919], ["O", 0.018, 0.1537, 0.7353], ["O", 0.7549, 0.5501, 0.8163], ["N", 0.3385, 0.4564, 0.911], ["N", 0.0114, 0.0076, 0.6419], ["N", 0.3613, 0.6566, 0.6393], ["Al", 0.6553, 0.3524, 0.8204], ["Al", 0.5065, 0.1065, 0.7736], ["Al", 0.6835, 0.6682, 0.659], ["Al", 0.239, 0.7941, 0.7795], ["Al", 0.8326, 0.4905, 0.6562], ["O", 0.3806, 0.1901, 0.7713], ["N", 0.8613, 0.9882, 0.6905], ["N", 0.015, 0.8103, 0.6987], ["N", 0.6769, 0.3391, 0.96], ["Al", 0.3245, 0.2295, 0.7069], ["N", 0.4998, 0.2767, 0.6898], ["Al", 0.5523, 0.599, 0.8824], ["N", 0.4046, 0.4845, 0.8561], ["N", 0.9961, 0.961, 0.8605], ["Al", 0.4544, 0.3447, 0.8629]]}, "definitions": "The barrier for holes is the channel's valence edge less the insulator's, and that for electrons is the insulator's conduction edge less the channel's. By our own rule, the glass's valence edge passes over one filled level for every 20 anions, which in oxides usually puts it 0.2 to 0.7 eV under the highest, and with nitrogen can put it further. Its conduction edge passes over up to as many empty levels that are spread over fewer than ten atoms.", "run_times": ["r²SCAN and HSE06 on the channel's crystal (4 atoms): 11 s on 16 vCPUs (Intel Xeon).", "melt, quench and vibrations of the glass with PET-MAD, 6 runs (131 atoms): 1,709 to 1,812 s each on 4 vCPUs (Intel Xeon).", "r²SCAN relaxation of the glass in the DFT code, 6 runs (131 atoms): 104 to 210 s each on 16 vCPUs (AMD EPYC, Intel Xeon).", "levels of the glass in the DFT code, once with HSE06 and twice with dielectric-dependent PBE0, 6 runs (131 atoms): 132 to 283 s each on 16 vCPUs (AMD EPYC).", "melt and quench of the insulator on the channel with PET-MAD, 10 runs (319 atoms): 849 to 1,634 s each on 16 vCPUs (AMD EPYC, Intel Xeon).", "r²SCAN relaxation of the stack in the DFT code, 10 runs (409 atoms): 295 to 2,031 s each on 16 vCPUs (AMD EPYC, Intel Xeon)."]}